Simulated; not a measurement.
{"formula": "Zr2Ti2C3", "space_group": "C2/m", "property": "plasma frequency and Fermi velocity", "method": {"name": "r²SCAN", "program": "The DFT code and BoltzTraP2 26.3.1", "known_error": "In our tests on 28 metals, its plasma frequencies missed the measured ones by 13% in the median and were mostly too high, most of all in the magnets Fe and FeSn, at 1.7 and 2.6 times the measured."}, "notes": ["BoltzTraP2 interpolated the bands from 614 irreducible k-points. The sums over the Fermi surface are at 300 K, without spin–orbit coupling. The plasma frequency is Drude's, unscreened. All electrons are taken to have one mean free path λ, which isn't calculated. Correlations that make electrons heavier are left out."], "values": {"plasma_frequency_eV": 3.42, "rms_fermi_velocity_1e5_m_per_s": 3.99, "resistivity_times_mean_free_path_1e-16_ohm_m2": 17.3, "lowest_plasma_frequency_eV": 2.16, "highest_plasma_frequency_eV": 4.37, "resistivity_times_mean_free_path_along_best_axis_1e-16_ohm_m2": 11.2, "resistivity_times_mean_free_path_along_worst_axis_1e-16_ohm_m2": 39.5}, "structure": {"cell": {"a": 10.86, "b": 3.256, "c": 5.478, "beta": 104.39}, "sites": [["Zr", "4i", 0.3814, 0, 0.1364], ["Ti", "4i", 0.1438, 0, 0.3528], ["C", "2a", 0, 0, 0], ["C", "4i", 0.2504, 0, 0.7373]], "relaxed_in": "r²SCAN", "starting_structure": "a calculated one from the Alexandria database"}, "ground_state": {"method": "r²SCAN", "program": "dft", "energy_above_hull_meV_per_atom": 15, "magnetic_order": "none"}, "notes_on_the_results": {"notes": ["The plasma frequency is 4.37 eV along a, 3.36 along b and 2.16 normal to the ab plane, with a root mean square of 3.42.", "The resistivity times λ is 11.2 × 10⁻¹⁶ Ω m² along a, 17.1 along b and 39.5 normal to the ab plane, with a harmonic mean of 17.3."]}, "run_times": {"this_property": ["r²SCAN single point with band energies, 3 runs (7 atoms, 432 k-points): from 5 s (bands at 257 k-points) to 9 s (bands at 614 k-points) on 16 vCPUs (AMD EPYC), summing to 19 s.", "BoltzTraP2, band interpolation and Boltzmann transport, 2 runs (7 atoms, 4 bands): 3 s (257 irreducible k-points) and 5 s (614 irreducible k-points) on 4 vCPUs (AMD EPYC).", "Together these used 5.6 vCPU-minutes."]}}